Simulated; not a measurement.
{"formula": "Ti3O5(SeO3)", "space_group": "P1", "property": "spin–orbit splittings at the band edges", "method": {"name": "r²SCAN with spin–orbit coupling", "program": "dft", "known_error": "In our tests on 11 semiconductors with no atom heavier than tellurium, r²SCAN's split-off energies were typically 5% under the measured ones (in Carrier and Wei, arXiv:cond-mat/0403409), while its gaps are usually too narrow, and its spin splittings have had only one test against measurement (Sakano et al., arXiv:1205.3005)."}, "notes": ["The bands, and so the gap, were made self-consistent with spin–orbit coupling, with no atom moved.", "Coordinates of k are in the reciprocal axes of the conventional cell.", "The remaining notes are on the crystal's structure and ground state.", "The gap in r²SCAN is typically 20 to 30% too narrow, by our tests."], "structure": {"cell": {"a": 5.055, "b": 5.346, "c": 6.257, "alpha": 87.01, "beta": 80.25, "gamma": 69.23}, "sites": [["Ti", "1a", 0, 0, 0], ["Ti", "1a", 0.2084, 0.9429, 0.5255], ["Ti", "1a", 0.452, 0.3411, 0.7239], ["Se", "1a", 0.8209, 0.532, 0.2254], ["O", "1a", 0.0969, 0.9115, 0.2733], ["O", "1a", 0.2359, 0.7142, 0.7924], ["O", "1a", 0.2536, 0.195, 0.9214], ["O", "1a", 0.3489, 0.2095, 0.4984], ["O", "1a", 0.5695, 0.6207, 0.4602], ["O", "1a", 0.687, 0.3396, 0.0953], ["O", "1a", 0.7236, 0.8082, 0.0728], ["O", "1a", 0.8413, 0.1276, 0.7046]], "relaxed_in": "r²SCAN", "starting_structure": "a calculated one from the Alexandria database"}, "values": {"r²SCAN_gap_without_the_coupling_eV": 2.86, "r²SCAN_gap_with_the_coupling_eV": 2.86, "valence_top_at": "near k = (0.13, −0.17, 0.29)", "conduction_bottom_at": "zone-boundary point k = (0.5, 0.5, 0)", "valence_spin_splitting_meV": 9, "conduction_spin_splitting_meV": 0, "conduction_spin_splitting_coefficient_α_eV_Å": 0.06}, "ground_state": {"method": "r²SCAN", "program": "dft", "energy_above_hull_meV_per_atom": 102, "magnetic_order": "none"}, "notes_on_the_results": {"notes": ["Without the coupling, neither edge is a threefold level that lies clear of the other bands, so no split-off energy is given.", "Spins at the valence edge: the band's two branches lie 8.6 meV apart. The edge is a valley away from the k-points at which time reversal makes them meet, so it has no linear coefficient.", "Spins at the conduction edge: the band's two branches lie within 1 meV of each other. Near the zone-boundary point k = (0.5, 0.5, 0) they part by 2αk, with a linear coefficient α of 0.06 eV Å roughly along [2 −1 −3], under 0.05 roughly along [3 3 1], and next to nothing at right angles to both. The spins mix Rashba's pattern with Dresselhaus's. Their component along any one axis makes up at most 73% of their squared length, with each direction of k weighted by its splitting squared. Rashba's pattern makes up 21% of the spins' squared length, with the same weights."]}, "run_times": {"this_property": ["r²SCAN+SOC single point with band energies (12 atoms, 60 k-points, with a search for the band edges over many further k-points): 33 s on 16 vCPUs (AMD EPYC)."]}}